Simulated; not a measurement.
{"material": "amorphous Sc₂O₃ on InSb", "family": "amorphous insulators on silicon, germanium and other cubic channels", "design": {"channel": "InSb", "host": "Sc", "guest": null, "share": 0.2, "nitrogen": 0}, "what": "one periodic stack of amorphous Sc₂O₃ and InSb(001), with two interfaces", "formula": "In48Sc74O123Sb40", "method": "A stack is periodic, with two abrupt interfaces on InSb(001), and has no native oxide, interlayer, hydrogen or fixed charge. Both of the channel's faces end in In. The insulator has just enough extra anions to take the electrons of the faces' cut bonds. The insulator was melted and quenched between the faces by the learned potential PET-MAD, with every mass set to 25 u, under restraints that keep the channel whole, its back bonds free of anions, the anions apart and the film unpolarised. Then r²SCAN relaxed it for up to about eight steps at one k-point, with the channel's inner planes held, and lined up the two sides by the potentials at their atoms. The insulator's edges are medians over 6 cells of the glass alone, which PET-MAD quenched and r²SCAN relaxed. They are from PBE0 with 1/ε∞ of exact exchange, in one snapshot of PET-MAD's zero-point and 300 K vibrations. The channel's edges are HSE06's at r²SCAN's lattice, with the valence edge raised as spin–orbit coupling raises r²SCAN's. The code is our DFT code, but for the channel's lattice and spin–orbit shift and the glass's ε∞, which are VASP's.", "check_against_measurements": {"summary": "This method failed its check, against internal photoemission from one group on 12 channels and photoemission from seven groups on silicon. Between channels, a change in the insulator's conduction edge over the channel's valence edge was 0.68 eV off (root mean square), where 0.5 was allowed and predicting no change gives 0.70. A change of insulator was 0.69 eV off for electrons, against 0.64, and 0.87 for holes, against 0.92. Without silica, both were about twice as far off as predicting no change. Against internal photoemission, the conduction edges of insulators other than silica lay 0.5 eV too low on silicon, on average, and 0.5 eV too high on germanium. Barriers for holes were 0.7 eV too high on average, and Al₂O₃'s and HfO₂'s on silicon 0.9 to 2.3 eV too high. Nine of the alloy channels weren't compared, SiGe among them. The channel's gap, which the barrier for electrons subtracts, is unchecked, as are the density, the permittivity and the bonds.", "properties": {}}, "caveats": ["The potential feels no long-range field, and it sets where the ions near the interface end up, and so the interface's dipole. Melting eight pairs again in r²SCAN moved their mean barriers by up to 0.7 eV, and the standard errors leave that out.", "A stack has a gap if r²SCAN gives it over 0.3 eV at its one k-point. The others are averaged in, and the mean is unsound if they are the majority.", "By our own rule, a cell is partly crystallised if its cations' strongest Bragg peak is over half a perfect crystal's. Glassy ones have 0.15 to 0.4 of it, and some lie between.", "The hybrid's gaps of these glasses can miss those of real films by about 2 eV either way. Silica's is 9.9 eV against a measured 8.9 (Afanas'ev and Stesmans, 2000)."], "caution": "Some of these results are doubtful; see the notes after them.", "this_stack": {"electron_barrier_ev": 3.192, "hole_barrier_ev": 2.568, "r2scan_gap_at_one_k_point_ev": 0.916}, "mean_of_all_stacks": {"electron_barrier_ev": 3.278, "hole_barrier_ev": 2.483, "percent_with_a_gap": 90.0}, "partly_crystallised": false, "strongest_bragg_peak_of_the_cations": 0.166, "mean_atom_of_the_channel_faces": {"bonds_to_insulator_anions": 2.188, "bonds_to_insulator_cations": 0.438, "bonds_along_the_face": 0.0, "share_with_under_four_bonds": 0.125}, "largest_force_left_ev_angstrom": 0.069, "quench_ps": 13.8, "structure_from_learned_potential": {"lattice_angstrom": [[13.113, 0.0, 0.0], [0.0, 13.113, 0.0], [0.0, 0.0, 34.119]], "sites_fractional": [["In", 0.0643, 0.9718, 0.5011], ["In", 0.2676, 0.3093, 0.4854], ["In", 0.0143, 0.5145, 0.4818], ["In", 0.2215, 0.724, 0.4819], ["In", 0.5161, 0.0213, 0.4782], ["In", 0.7346, 0.2082, 0.4758], ["In", 0.5211, 0.4879, 0.475], ["In", 0.6888, 0.7193, 0.4828], ["Sb", 0.125, 0.3841, 0.43], ["Sb", 0.3645, 0.1369, 0.4387], ["Sb", 0.1272, 0.8713, 0.4323], ["Sb", 0.3726, 0.6198, 0.4345], ["Sb", 0.6401, 0.3621, 0.4296], ["Sb", 0.8958, 0.1018, 0.4394], ["Sb", 0.626, 0.8791, 0.4314], ["Sb", 0.863, 0.6292, 0.4408], ["In", 0.9936, 0.2435, 0.3871], ["In", 0.2565, 0.0051, 0.3859], ["In", 0.9919, 0.7467, 0.3863], ["In", 0.2532, 0.5052, 0.3833], ["In", 0.4947, 0.2454, 0.3857], ["In", 0.76, 0.0046, 0.3856], ["In", 0.4937, 0.749, 0.3864], ["In", 0.7562, 0.5032, 0.3848], ["Sb", 0.125, 0.125, 0.3363], ["Sb", 0.375, 0.375, 0.3363], ["Sb", 0.125, 0.625, 0.3363], ["Sb", 0.375, 0.875, 0.3363], ["Sb", 0.625, 0.125, 0.3363], ["Sb", 0.875, 0.375, 0.3363], ["Sb", 0.625, 0.625, 0.3363], ["Sb", 0.875, 0.875, 0.3363], ["In", 0.0, 0.0, 0.2882], ["In", 0.25, 0.25, 0.2882], ["In", 0.0, 0.5, 0.2882], ["In", 0.25, 0.75, 0.2882], ["In", 0.5, 0.0, 0.2882], ["In", 0.75, 0.25, 0.2882], ["In", 0.5, 0.5, 0.2882], ["In", 0.75, 0.75, 0.2882], ["Sb", 0.125, 0.375, 0.2402], ["Sb", 0.375, 0.125, 0.2402], ["Sb", 0.125, 0.875, 0.2402], ["Sb", 0.375, 0.625, 0.2402], ["Sb", 0.625, 0.375, 0.2402], ["Sb", 0.875, 0.125, 0.2402], ["Sb", 0.625, 0.875, 0.2402], ["Sb", 0.875, 0.625, 0.2402], ["In", 0.0, 0.25, 0.1922], ["In", 0.25, 0.0, 0.1922], ["In", 0.0, 0.75, 0.1922], ["In", 0.25, 0.5, 0.1922], ["In", 0.5, 0.25, 0.1922], ["In", 0.75, 0.0, 0.1922], ["In", 0.5, 0.75, 0.1922], ["In", 0.75, 0.5, 0.1922], ["Sb", 0.125, 0.125, 0.1441], ["Sb", 0.375, 0.375, 0.1441], ["Sb", 0.125, 0.625, 0.1441], ["Sb", 0.375, 0.875, 0.1441], ["Sb", 0.625, 0.125, 0.1441], ["Sb", 0.875, 0.375, 0.1441], ["Sb", 0.625, 0.625, 0.1441], ["Sb", 0.875, 0.875, 0.1441], ["In", 0.0023, 0.997, 0.0939], ["In", 0.2457, 0.2527, 0.0969], ["In", 0.9983, 0.5031, 0.0941], ["In", 0.2418, 0.7557, 0.0961], ["In", 0.5093, 0.9949, 0.0974], ["In", 0.7519, 0.2465, 0.0953], ["In", 0.5141, 0.4892, 0.0961], ["In", 0.7584, 0.7414, 0.0939], ["Sb", 0.1178, 0.3676, 0.0452], ["Sb", 0.3914, 0.1365, 0.0541], ["Sb", 0.1256, 0.8754, 0.0426], ["Sb", 0.3744, 0.6198, 0.054], ["Sb", 0.6447, 0.3776, 0.0463], ["Sb", 0.8775, 0.1234, 0.0439], ["Sb", 0.6399, 0.8811, 0.0461], ["Sb", 0.8713, 0.6123, 0.0409], ["In", 0.9881, 0.2527, 0.9919], ["In", 0.2933, 0.9934, 0.0105], ["In", 0.9837, 0.7542, 0.995], ["In", 0.286, 0.4613, 0.0109], ["In", 0.4956, 0.2705, 0.004], ["In", 0.7784, 0.9845, 0.9927], ["In", 0.4748, 0.7759, 0.0161], ["In", 0.7601, 0.4783, 0.9828], ["Sc", 0.8434, 0.2284, 0.7402], ["O", 0.0563, 0.7198, 0.6041], ["Sc", 0.4656, 0.4347, 0.7678], ["O", 0.9861, 0.1952, 0.86], ["O", 0.4761, 0.9127, 0.5211], ["Sc", 0.9574, 0.3276, 0.6577], ["O", 0.2624, 0.7573, 0.5409], ["O", 0.1049, 0.3215, 0.6686], ["Sc", 0.131, 0.6874, 0.7107], ["O", 0.539, 0.1229, 0.6993], ["Sc", 0.1045, 0.3598, 0.5548], ["Sc", 0.3239, 0.0874, 0.8842], ["O", 0.0136, 0.0493, 0.5545], ["Sc", 0.2071, 0.7727, 0.6182], ["Sc", 0.3271, 0.9026, 0.5438], ["Sc", 0.2715, 0.0057, 0.7805], ["O", 0.1503, 0.6061, 0.7667], ["O", 0.3413, 0.7002, 0.8181], ["O", 0.238, 0.4297, 0.5398], ["Sc", 0.3744, 0.1044, 0.7031], ["Sc", 0.8745, 0.5555, 0.6854], ["O", 0.6719, 0.729, 0.5455], ["Sc", 0.7231, 0.5982, 0.7608], ["Sc", 0.3235, 0.6224, 0.8776], ["Sc", 0.1698, 0.1802, 0.6591], ["O", 0.9894, 0.6672, 0.6787], ["Sc", 0.5949, 0.8679, 0.5569], ["O", 0.7663, 0.4636, 0.5837], ["Sc", 0.634, 0.6168, 0.659], ["O", 0.0012, 0.0253, 0.8067], ["Sc", 0.4658, 0.1833, 0.5766], ["O", 0.7227, 0.5409, 0.7001], ["O", 0.1502, 0.8801, 0.9358], ["O", 0.5554, 0.6372, 0.4937], ["O", 0.3707, 0.8622, 0.9869], ["O", 0.6621, 0.6942, 0.8087], ["Sc", 0.9893, 0.0376, 0.8677], ["O", 0.9154, 0.4068, 0.7094], ["O", 0.611, 0.7666, 0.6619], ["Sc", 0.3945, 0.8287, 0.8533], ["Sc", 0.2265, 0.4025, 0.6903], ["Sc", 0.8917, 0.8837, 0.9223], ["O", 0.7671, 0.4871, 0.7991], ["O", 0.009, 0.4793, 0.8024], ["O", 0.1601, 0.0848, 0.8858], ["Sc", 0.9301, 0.4267, 0.9204], ["O", 0.8112, 0.0785, 0.749], ["O", 0.2763, 0.0384, 0.9511], ["O", 0.2004, 0.1322, 0.6026], ["O", 0.3786, 0.2308, 0.8686], ["Sc", 0.882, 0.4853, 0.8349], ["Sc", 0.0097, 0.637, 0.7928], ["O", 0.3434, 0.3651, 0.7979], ["O", 0.2432, 0.0474, 0.6737], ["O", 0.5927, 0.4092, 0.649], ["O", 0.4698, 0.5148, 0.8201], ["O", 0.8613, 0.7777, 0.5843], ["Sc", 0.5099, 0.0289, 0.8168], ["O", 0.1575, 0.8095, 0.6714], ["Sc", 0.1195, 0.0376, 0.9398], ["O", 0.1772, 0.6186, 0.9051], ["Sc", 0.303, 0.2208, 0.8073], ["O", 0.525, 0.2585, 0.9454], ["O", 0.1976, 0.887, 0.8019], ["O", 0.3873, 0.1654, 0.7573], ["O", 0.8393, 0.0922, 0.596], ["O", 0.3539, 0.5273, 0.7445], ["Sc", 0.6657, 0.0599, 0.7266], ["O", 0.6164, 0.124, 0.5079], ["O", 0.5089, 0.706, 0.7583], ["O", 0.7187, 0.0178, 0.6696], ["O", 0.1915, 0.1305, 0.7771], ["O", 0.546, 0.4699, 0.5402], ["O", 0.6075, 0.143, 0.5962], ["O", 0.7351, 0.7563, 0.7379], ["Sc", 0.0418, 0.8687, 0.8092], ["Sc", 0.57, 0.0564, 0.643], ["O", 0.4699, 0.7091, 0.8719], ["Sc", 0.1183, 0.7676, 0.8942], ["Sc", 0.0667, 0.1769, 0.8022], ["O", 0.8874, 0.6185, 0.7474], ["O", 0.9867, 0.2546, 0.7629], ["O", 0.733, 0.9504, 0.5485], ["O", 0.0313, 0.1056, 0.6469], ["Sc", 0.4068, 0.6572, 0.7215], ["O", 0.1601, 0.5482, 0.6835], ["Sc", 0.4058, 0.4057, 0.8544], ["O", 0.2197, 0.9928, 0.5192], ["Sc", 0.2433, 0.4842, 0.7831], ["O", 0.8885, 0.8466, 0.7914], ["O", 0.2309, 0.9181, 0.5998], ["O", 0.0818, 0.3834, 0.9101], ["O", 0.0095, 0.8814, 0.8674], ["O", 0.8695, 0.2073, 0.6799], ["O", 0.8777, 0.8649, 0.9812], ["O", 0.7076, 0.9108, 0.8145], ["O", 0.344, 0.9675, 0.7333], ["O", 0.8772, 0.6469, 0.8344], ["Sc", 0.2927, 0.8745, 0.6912], ["O", 0.4784, 0.3316, 0.5937], ["O", 0.985, 0.7422, 0.9312], ["Sc", 0.1249, 0.5032, 0.8768], ["O", 0.6952, 0.2866, 0.7353], ["Sc", 0.6846, 0.361, 0.7907], ["Sc", 0.0777, 0.5733, 0.6345], ["O", 0.1687, 0.2612, 0.8359], ["O", 0.3533, 0.0628, 0.8256], ["Sc", 0.217, 0.5752, 0.5574], ["Sc", 0.61, 0.8233, 0.7734], ["O", 0.8407, 0.5507, 0.9372], ["O", 0.9709, 0.0153, 0.925], ["Sc", 0.0849, 0.0086, 0.6075], ["Sc", 0.6359, 0.4052, 0.704], ["O", 0.8051, 0.205, 0.5321], ["Sc", 0.8791, 0.9248, 0.5674], ["O", 0.8545, 0.3731, 0.875], ["O", 0.146, 0.2352, 0.5241], ["Sc", 0.5048, 0.6568, 0.8176], ["Sc", 0.1082, 0.2425, 0.8901], ["O", 0.9779, 0.8563, 0.5281], ["Sc", 0.0216, 0.398, 0.7516], ["O", 0.8954, 0.5991, 0.5518], ["Sc", 0.4397, 0.3245, 0.6553], ["O", 0.9439, 0.481, 0.6382], ["Sc", 0.302, 0.8825, 0.9334], ["O", 0.5552, 0.0713, 0.8693], ["Sc", 0.8946, 0.7716, 0.7358], ["O", 0.8053, 0.7863, 0.8884], ["Sc", 0.8301, 0.2292, 0.8569], ["Sc", 0.3983, 0.4063, 0.5497], ["O", 0.3496, 0.7537, 0.6521], ["Sc", 0.9912, 0.715, 0.5504], ["O", 0.1705, 0.3914, 0.7457], ["O", 0.3005, 0.254, 0.6822], ["O", 0.0964, 0.7214, 0.8314], ["Sc", 0.4873, 0.8212, 0.6347], ["Sc", 0.7108, 0.8544, 0.6887], ["O", 0.3426, 0.4413, 0.6509], ["O", 0.083, 0.1891, 0.9504], ["Sc", 0.2453, 0.133, 0.5453], ["Sc", 0.3702, 0.5834, 0.6318], ["O", 0.4913, 0.3453, 0.7145], ["Sc", 0.6199, 0.4317, 0.5913], ["O", 0.8863, 0.3635, 0.9721], ["Sc", 0.782, 0.7743, 0.831], ["O", 0.6095, 0.482, 0.7558], ["Sc", 0.2207, 0.7373, 0.7891], ["O", 0.2773, 0.7491, 0.731], ["Sc", 0.9294, 0.1819, 0.5628], ["Sc", 0.5258, 0.6323, 0.553], ["O", 0.3977, 0.3985, 0.4909], ["O", 0.5421, 0.313, 0.7967], ["O", 0.3759, 0.0497, 0.5668], ["Sc", 0.7083, 0.0994, 0.5571], ["O", 0.7986, 0.2628, 0.8027], ["O", 0.088, 0.5003, 0.5829], ["O", 0.5791, 0.931, 0.6093], ["O", 0.539, 0.3721, 0.8806], ["O", 0.1065, 0.6301, 0.5137], ["O", 0.834, 0.0558, 0.853], ["O", 0.7064, 0.1915, 0.8889], ["O", 0.9777, 0.5394, 0.8819], ["O", 0.6132, 0.5895, 0.6011], ["O", 0.8658, 0.8511, 0.6867], ["Sc", 0.9148, 0.458, 0.5764], ["O", 0.7517, 0.9775, 0.9331], ["Sc", 0.8866, 0.6555, 0.8996], ["O", 0.2264, 0.6199, 0.6139], ["O", 0.6173, 0.4881, 0.9605], ["O", 0.4295, 0.153, 0.6341], ["Sc", 0.5028, 0.4266, 0.9352], ["Sc", 0.3252, 0.0342, 0.6221], ["O", 0.9759, 0.304, 0.5937], ["O", 0.5965, 0.0991, 0.778], ["Sc", 0.9273, 0.7758, 0.6393], ["O", 0.0463, 0.7678, 0.7553], ["O", 0.2505, 0.5068, 0.843], ["O", 0.9565, 0.9287, 0.6203], ["O", 0.7989, 0.6556, 0.642], ["O", 0.3538, 0.2433, 0.5401], ["Sc", 0.7021, 0.0407, 0.884], ["Sc", 0.8737, 0.068, 0.6528], ["O", 0.3892, 0.4987, 0.903], ["O", 0.9836, 0.4058, 0.5247], ["Sc", 0.5271, 0.2191, 0.7508], ["Sc", 0.5498, 0.2258, 0.8901], ["Sc", 0.8327, 0.9942, 0.7975], ["O", 0.482, 0.7668, 0.5799], ["O", 0.6206, 0.9197, 0.7285], ["O", 0.3835, 0.9494, 0.8915], ["O", 0.4198, 0.9509, 0.6583], ["O", 0.4927, 0.879, 0.8106], ["O", 0.4016, 0.3921, 0.984], ["O", 0.3839, 0.5589, 0.5724], ["Sc", 0.7688, 0.6428, 0.583], ["O", 0.2784, 0.7771, 0.8903], ["O", 0.4825, 0.6032, 0.674]]}, "structure_after_r2scan": {"lattice_angstrom": [[13.113, 0.0, 0.0], [0.0, 13.113, 0.0], [0.0, 0.0, 34.119]], "sites_fractional": [["In", 0.0583, 0.9744, 0.5004], ["In", 0.2607, 0.3128, 0.486], ["In", 0.0061, 0.519, 0.4813], ["In", 0.2166, 0.7245, 0.4811], ["In", 0.512, 0.0249, 0.4772], ["In", 0.7355, 0.2054, 0.475], ["In", 0.5171, 0.4855, 0.4755], ["In", 0.6847, 0.7214, 0.4815], ["Sb", 0.1199, 0.3883, 0.4302], ["Sb", 0.3614, 0.1407, 0.4382], ["Sb", 0.1255, 0.873, 0.4322], ["Sb", 0.3691, 0.6184, 0.4347], ["Sb", 0.6397, 0.3616, 0.4303], ["Sb", 0.8962, 0.1009, 0.4383], ["Sb", 0.6214, 0.8814, 0.4309], ["Sb", 0.8579, 0.6318, 0.439], ["In", 0.9946, 0.2449, 0.3876], ["In", 0.2565, 0.005, 0.3862], ["In", 0.9921, 0.7474, 0.3865], ["In", 0.2511, 0.5035, 0.3832], ["In", 0.4949, 0.2459, 0.3858], ["In", 0.7588, 0.0026, 0.3857], ["In", 0.4916, 0.7483, 0.3866], ["In", 0.7543, 0.5012, 0.3846], ["Sb", 0.125, 0.125, 0.3363], ["Sb", 0.375, 0.375, 0.3363], ["Sb", 0.125, 0.625, 0.3363], ["Sb", 0.375, 0.875, 0.3363], ["Sb", 0.625, 0.125, 0.3363], ["Sb", 0.875, 0.375, 0.3363], ["Sb", 0.625, 0.625, 0.3363], ["Sb", 0.875, 0.875, 0.3363], ["In", 0.0, 0.0, 0.2882], ["In", 0.25, 0.25, 0.2882], ["In", 0.0, 0.5, 0.2882], ["In", 0.25, 0.75, 0.2882], ["In", 0.5, 0.0, 0.2882], ["In", 0.75, 0.25, 0.2882], ["In", 0.5, 0.5, 0.2882], ["In", 0.75, 0.75, 0.2882], ["Sb", 0.125, 0.375, 0.2402], ["Sb", 0.375, 0.125, 0.2402], ["Sb", 0.125, 0.875, 0.2402], ["Sb", 0.375, 0.625, 0.2402], ["Sb", 0.625, 0.375, 0.2402], ["Sb", 0.875, 0.125, 0.2402], ["Sb", 0.625, 0.875, 0.2402], ["Sb", 0.875, 0.625, 0.2402], ["In", 0.0, 0.25, 0.1922], ["In", 0.25, 0.0, 0.1922], ["In", 0.0, 0.75, 0.1922], ["In", 0.25, 0.5, 0.1922], ["In", 0.5, 0.25, 0.1922], ["In", 0.75, 0.0, 0.1922], ["In", 0.5, 0.75, 0.1922], ["In", 0.75, 0.5, 0.1922], ["Sb", 0.125, 0.125, 0.1441], ["Sb", 0.375, 0.375, 0.1441], ["Sb", 0.125, 0.625, 0.1441], ["Sb", 0.375, 0.875, 0.1441], ["Sb", 0.625, 0.125, 0.1441], ["Sb", 0.875, 0.375, 0.1441], ["Sb", 0.625, 0.625, 0.1441], ["Sb", 0.875, 0.875, 0.1441], ["In", 0.0013, 0.9979, 0.0934], ["In", 0.2463, 0.252, 0.0966], ["In", 0.997, 0.504, 0.0937], ["In", 0.242, 0.7556, 0.0957], ["In", 0.5071, 0.9966, 0.0974], ["In", 0.7521, 0.2464, 0.0952], ["In", 0.5104, 0.4924, 0.0961], ["In", 0.7584, 0.7414, 0.0936], ["Sb", 0.116, 0.3664, 0.0451], ["Sb", 0.3907, 0.1365, 0.0523], ["Sb", 0.1254, 0.876, 0.0418], ["Sb", 0.3724, 0.6205, 0.0517], ["Sb", 0.6421, 0.3787, 0.0469], ["Sb", 0.8755, 0.1235, 0.0432], ["Sb", 0.6371, 0.8814, 0.046], ["Sb", 0.8696, 0.6125, 0.04], ["In", 0.9857, 0.2544, 0.9912], ["In", 0.2897, 0.995, 0.0084], ["In", 0.9817, 0.7576, 0.994], ["In", 0.2814, 0.4614, 0.0094], ["In", 0.4949, 0.2737, 0.0029], ["In", 0.7734, 0.9842, 0.9923], ["In", 0.4723, 0.7785, 0.0146], ["In", 0.7548, 0.4769, 0.9826], ["Sc", 0.8343, 0.225, 0.7397], ["O", 0.0466, 0.7218, 0.6028], ["Sc", 0.4571, 0.4318, 0.7678], ["O", 0.9794, 0.195, 0.8591], ["O", 0.4693, 0.9171, 0.5195], ["Sc", 0.9487, 0.33, 0.6567], ["O", 0.2551, 0.7618, 0.5394], ["O", 0.096, 0.3233, 0.6665], ["Sc", 0.1225, 0.6878, 0.7098], ["O", 0.5328, 0.12, 0.6988], ["Sc", 0.0957, 0.3619, 0.5543], ["Sc", 0.3156, 0.0867, 0.8842], ["O", 0.0079, 0.0503, 0.5543], ["Sc", 0.1979, 0.7755, 0.6163], ["Sc", 0.3201, 0.9072, 0.5428], ["Sc", 0.2633, 0.0068, 0.7797], ["O", 0.1428, 0.6065, 0.7656], ["O", 0.3349, 0.6997, 0.8168], ["O", 0.2313, 0.431, 0.5388], ["Sc", 0.3698, 0.0954, 0.7024], ["Sc", 0.8671, 0.5579, 0.6847], ["O", 0.6657, 0.7327, 0.5434], ["Sc", 0.7175, 0.5984, 0.7606], ["Sc", 0.3145, 0.6212, 0.8766], ["Sc", 0.1613, 0.1815, 0.6584], ["O", 0.9822, 0.669, 0.6774], ["Sc", 0.5873, 0.8701, 0.5555], ["O", 0.758, 0.4641, 0.5813], ["Sc", 0.624, 0.6108, 0.6575], ["O", 0.9936, 0.0259, 0.8062], ["Sc", 0.4576, 0.1873, 0.5785], ["O", 0.7165, 0.5465, 0.7012], ["O", 0.1437, 0.8801, 0.935], ["O", 0.554, 0.6358, 0.4919], ["O", 0.3675, 0.8637, 0.9852], ["O", 0.6565, 0.6934, 0.8089], ["Sc", 0.9834, 0.0379, 0.8674], ["O", 0.9088, 0.4105, 0.7077], ["O", 0.6077, 0.7659, 0.6583], ["Sc", 0.3878, 0.8265, 0.8522], ["Sc", 0.2142, 0.4052, 0.6896], ["Sc", 0.8858, 0.8838, 0.9217], ["O", 0.7643, 0.4831, 0.7965], ["O", 0.0035, 0.4804, 0.8029], ["O", 0.152, 0.0845, 0.8849], ["Sc", 0.9226, 0.4266, 0.9197], ["O", 0.8031, 0.0753, 0.7479], ["O", 0.2711, 0.0389, 0.9493], ["O", 0.1935, 0.1339, 0.6024], ["O", 0.3693, 0.2312, 0.8678], ["Sc", 0.8745, 0.4861, 0.8347], ["Sc", 0.0022, 0.6379, 0.7922], ["O", 0.3342, 0.3637, 0.7971], ["O", 0.2348, 0.0487, 0.6728], ["O", 0.5962, 0.4391, 0.6496], ["O", 0.4608, 0.5119, 0.8196], ["O", 0.8532, 0.78, 0.5828], ["Sc", 0.5, 0.0308, 0.8165], ["O", 0.149, 0.8108, 0.67], ["Sc", 0.1131, 0.0373, 0.9395], ["O", 0.1684, 0.6183, 0.9037], ["Sc", 0.2946, 0.2197, 0.8069], ["O", 0.5196, 0.2594, 0.9444], ["O", 0.1904, 0.8871, 0.8001], ["O", 0.3803, 0.1622, 0.7559], ["O", 0.8307, 0.0919, 0.596], ["O", 0.3454, 0.5236, 0.7435], ["Sc", 0.6567, 0.0539, 0.7265], ["O", 0.6159, 0.1247, 0.5055], ["O", 0.5037, 0.7035, 0.7591], ["O", 0.7099, 0.0155, 0.6688], ["O", 0.1827, 0.1313, 0.7763], ["O", 0.5374, 0.4711, 0.5398], ["O", 0.5998, 0.1455, 0.5954], ["O", 0.7291, 0.7564, 0.738], ["Sc", 0.0353, 0.8693, 0.8087], ["Sc", 0.5652, 0.0568, 0.6424], ["O", 0.4622, 0.7071, 0.8714], ["Sc", 0.1114, 0.7672, 0.8933], ["Sc", 0.0577, 0.1777, 0.8015], ["O", 0.8831, 0.6202, 0.7468], ["O", 0.9758, 0.2561, 0.7625], ["O", 0.7257, 0.9528, 0.5474], ["O", 0.0224, 0.1085, 0.6453], ["Sc", 0.4004, 0.6547, 0.7231], ["O", 0.1504, 0.5501, 0.682], ["Sc", 0.3952, 0.4037, 0.8544], ["O", 0.2139, 0.997, 0.5176], ["Sc", 0.2342, 0.4829, 0.7825], ["O", 0.8829, 0.8469, 0.7909], ["O", 0.2213, 0.9212, 0.5978], ["O", 0.073, 0.3831, 0.9089], ["O", 0.0022, 0.8813, 0.8669], ["O", 0.8614, 0.2074, 0.6792], ["O", 0.8739, 0.8663, 0.9809], ["O", 0.7017, 0.9103, 0.8134], ["O", 0.334, 0.9646, 0.7323], ["O", 0.8701, 0.6468, 0.8333], ["Sc", 0.2846, 0.8712, 0.6897], ["O", 0.4724, 0.3362, 0.5963], ["O", 0.9783, 0.7423, 0.9308], ["Sc", 0.1154, 0.5024, 0.8755], ["O", 0.6887, 0.2882, 0.7348], ["Sc", 0.6775, 0.3587, 0.7904], ["Sc", 0.0681, 0.5756, 0.633], ["O", 0.1604, 0.2618, 0.8349], ["O", 0.3439, 0.0643, 0.8249], ["Sc", 0.2088, 0.576, 0.5562], ["Sc", 0.6022, 0.8228, 0.7739], ["O", 0.8327, 0.5499, 0.9369], ["O", 0.9653, 0.0155, 0.9246], ["Sc", 0.0774, 0.009, 0.6073], ["Sc", 0.6304, 0.4093, 0.7045], ["O", 0.8031, 0.2029, 0.5313], ["Sc", 0.8715, 0.9266, 0.5664], ["O", 0.8473, 0.3729, 0.8739], ["O", 0.1406, 0.2379, 0.5234], ["Sc", 0.5004, 0.6528, 0.8181], ["Sc", 0.1017, 0.2423, 0.8894], ["O", 0.9708, 0.859, 0.527], ["Sc", 0.0101, 0.3997, 0.7515], ["O", 0.8874, 0.6012, 0.5502], ["Sc", 0.4213, 0.3243, 0.6565], ["O", 0.9351, 0.483, 0.6364], ["Sc", 0.2952, 0.8812, 0.932], ["O", 0.5475, 0.0717, 0.8687], ["Sc", 0.8879, 0.7736, 0.7355], ["O", 0.7998, 0.7871, 0.8879], ["Sc", 0.8232, 0.2279, 0.8566], ["Sc", 0.3915, 0.4081, 0.5504], ["O", 0.3379, 0.7601, 0.6472], ["Sc", 0.9827, 0.7176, 0.5494], ["O", 0.1586, 0.3927, 0.7449], ["O", 0.2905, 0.2591, 0.6802], ["O", 0.09, 0.7227, 0.8305], ["Sc", 0.4809, 0.8211, 0.6333], ["Sc", 0.7028, 0.8498, 0.6885], ["O", 0.3317, 0.4462, 0.6508], ["O", 0.0781, 0.1892, 0.9494], ["Sc", 0.2391, 0.1358, 0.5452], ["Sc", 0.3585, 0.5876, 0.631], ["O", 0.4864, 0.3449, 0.7122], ["Sc", 0.6128, 0.4375, 0.5913], ["O", 0.8809, 0.3617, 0.9712], ["Sc", 0.7767, 0.7748, 0.8307], ["O", 0.6005, 0.4831, 0.7558], ["Sc", 0.2133, 0.7375, 0.7881], ["O", 0.2712, 0.7461, 0.729], ["Sc", 0.9234, 0.1808, 0.5641], ["Sc", 0.5185, 0.6347, 0.5515], ["O", 0.3925, 0.3985, 0.491], ["O", 0.5341, 0.3104, 0.7952], ["O", 0.3688, 0.0528, 0.5665], ["Sc", 0.7022, 0.1011, 0.5566], ["O", 0.7883, 0.2576, 0.8023], ["O", 0.0794, 0.5032, 0.5808], ["O", 0.5668, 0.9342, 0.6076], ["O", 0.5308, 0.3716, 0.8793], ["O", 0.1001, 0.6332, 0.512], ["O", 0.8271, 0.0547, 0.8532], ["O", 0.6987, 0.1913, 0.8881], ["O", 0.9691, 0.5406, 0.8817], ["O", 0.6076, 0.5953, 0.5983], ["O", 0.8579, 0.8513, 0.6859], ["Sc", 0.9064, 0.4598, 0.575], ["O", 0.7467, 0.9778, 0.9328], ["Sc", 0.8783, 0.6556, 0.8997], ["O", 0.216, 0.622, 0.6122], ["O", 0.612, 0.4852, 0.9601], ["O", 0.4207, 0.1532, 0.6346], ["Sc", 0.497, 0.4268, 0.9339], ["Sc", 0.3172, 0.0343, 0.6216], ["O", 0.9693, 0.3075, 0.5922], ["O", 0.5881, 0.0973, 0.7771], ["Sc", 0.9184, 0.7762, 0.6383], ["O", 0.0404, 0.7688, 0.7544], ["O", 0.2424, 0.5064, 0.8421], ["O", 0.9486, 0.9297, 0.6197], ["O", 0.7939, 0.6552, 0.6406], ["O", 0.3477, 0.2477, 0.5417], ["Sc", 0.6944, 0.0406, 0.8839], ["Sc", 0.8656, 0.0669, 0.653], ["O", 0.3808, 0.4979, 0.9025], ["O", 0.977, 0.4084, 0.5228], ["Sc", 0.5201, 0.2172, 0.7491], ["Sc", 0.5433, 0.2256, 0.8892], ["Sc", 0.8265, 0.9946, 0.7975], ["O", 0.4762, 0.7693, 0.5778], ["O", 0.6093, 0.9147, 0.7275], ["O", 0.3745, 0.9483, 0.8895], ["O", 0.412, 0.9522, 0.6585], ["O", 0.485, 0.8809, 0.8101], ["O", 0.398, 0.3922, 0.9833], ["O", 0.376, 0.5618, 0.5717], ["Sc", 0.7612, 0.6464, 0.5818], ["O", 0.2707, 0.7764, 0.8891], ["O", 0.4706, 0.615, 0.6725]]}, "definitions": "The barrier for holes is the channel's valence edge less the insulator's, and that for electrons is the insulator's conduction edge less the channel's. By our own rule, the glass's valence edge passes over one filled level for every 20 anions, which in oxides usually puts it 0.2 to 0.7 eV under the highest, and with nitrogen can put it further. Its conduction edge passes over up to as many empty levels that are spread over fewer than ten atoms.", "notes_on_the_results": {"caveats": ["The channel has next to no gap in this calculation, and any that the real one has would lower the barrier for electrons."]}, "run_times": ["r²SCAN and HSE06 on the channel's crystal in our DFT code (8 atoms): 59 s on 16 vCPUs (AMD EPYC).", "melt, quench and vibrations of the glass with PET-MAD, 6 runs (105 atoms): 959 to 2,937 s each on 4 vCPUs (AMD EPYC, Intel Xeon).", "r²SCAN relaxation of the glass in our DFT code, 6 runs (105 atoms): 75 to 466 s each on 16 vCPUs (AMD EPYC, Intel Xeon).", "levels of the glass in our DFT code, once with HSE06 and twice with dielectric-dependent PBE0, 6 runs (105 atoms): 253 to 497 s each on 16 vCPUs (AMD EPYC).", "melt and quench of the insulator on the channel with PET-MAD, 10 runs (285 atoms): 761 to 2,322 s each on 16 vCPUs (AMD EPYC, Intel Xeon).", "r²SCAN relaxation of the stack in our DFT code, 10 runs (285 atoms): 417 to 1,262 s each on 16 vCPUs (AMD EPYC, Intel Xeon)."]}